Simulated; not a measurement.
{"formula": "Sr3CuNb2O9", "space_group": "C2/m", "property": "lattice thermal conductivity", "of": {"temperature_K": 300}, "method": {"name": "harmonic phonons by finite displacements in r²SCAN", "program": "Our DFT code for the forces and phonopy 4.13 for the interpolation, with our own scripts for the force constants and sums", "known_error": "In our tests of r²SCAN, 11 of 136 crystals with a measured structure had an imaginary mode, and in 7 crystals whose lowest mode was at 20i to 73i cm⁻¹, VASP's lay within 9 cm⁻¹ of it."}, "notes": ["Its magnetic state has less symmetry than its space group, as has any distortion that comes with it, which can split modes, and where it makes two kinds of one named point, the softer is listed.", "Wavevectors q are in the reciprocal axes of the conventional cell.", "The remaining notes are on the crystal's structure and ground state.", "r²SCAN can choose the wrong magnetic order, or give one to a crystal that really has none."], "caution": "Some of these results are doubtful; see the notes after them.", "values": {"conductivity_W_per_m_K": null}, "structure": {"cell": {"a": 10.028, "b": 5.549, "c": 6.986, "beta": 93.66}, "sites": [["Sr", "2a", 0, 0, 0], ["Sr", "4i", 0.3315, 0, 0.6717], ["Cu", "2c", 0, 0, 0.5], ["Nb", "4i", 0.3425, 0, 0.1806], ["O", "2b", 0, 0.5, 0], ["O", "4e", 0.25, 0.25, 0], ["O", "4i", 0.1992, 0, 0.3435], ["O", "8j", 0.0632, 0.2461, 0.6828]], "relaxed_in": "r²SCAN", "starting_structure": "a calculated one from the Materials Project"}, "ground_state": {"method": "r²SCAN", "program": "our DFT code", "energy_above_hull_meV_per_atom": 15, "magnetic_order": "antiferromagnetic"}, "notes_on_the_results": {"notes": ["No conductivity was calculated, since the Boltzmann equation needs every phonon to be real.", "There are imaginary modes at 7 of the 8 wavevectors that were calculated. The lowest calculated mode is 114i cm⁻¹ at q = (0, 0, 1/2). It has 100% of its kinetic energy on O. O moves furthest. So the crystal would distort at 0 K, unless zero-point motion prevents it. Heat can make such a structure stable, which harmonic phonons can't show.", "The remaining notes are on the crystal's structure and ground state.", "Without a U, the gap in r²SCAN of a compound with moments on an open d shell can be several times too narrow."]}, "run_times": {"this_property": ["Our DFT code, r²SCAN single point, 232 runs (spin-polarised): from 37 s (30 atoms, 72 k-points) to 4.9 min (60 atoms, 36 k-points) on 16 vCPUs, summing to 5.4 h.", "Our DFT code, PBEsol+U single point, 3 runs (30 atoms, spin-polarised): from 12 s (24 k-points) to 37 s (112 k-points) on 16 vCPUs (AMD EPYC), summing to 62 s.", "Our DFT code, PBEsol+U search for the lowest filling of the orbitals (30 atoms, 8 k-points, spin-polarised, light settings): 33 s on 4 vCPUs (AMD EPYC).", "Our DFT code, PBEsol+U relaxation (30 atoms, 24 k-points, spin-polarised, 6 steps): 25 s on 16 vCPUs (AMD EPYC).", "Our DFT code, PBEsol+U single point with band energies, 3 runs (30 atoms, 112 k-points, spin-polarised): from 48 s (bands at 30 k-points) to 70 s (bands at 112 k-points) on 16 vCPUs (AMD EPYC), summing to 3.0 min.", "Our DFT code, PBEsol+U DFPT permittivity and Born charges with their ground state (30 atoms, 45 k-points, further k-points of its own for the field's response, spin-polarised): 4.0 min on 16 vCPUs (AMD EPYC).", "phonopy, phonon spectrum and thermal properties from given force constants (15 atoms): 8 s on 4 vCPUs (AMD EPYC).", "phonopy, phonon density of states from given force constants (15 atoms): 4 s on 4 vCPUs (AMD EPYC).", "Together these used 89 vCPU-hours."]}}